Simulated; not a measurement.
{"series": "decomposition of an adsorbed fragment, as the crystal changes (reaction: SiH₂CH₃* → SiH₂* + CH₃*; face: (001)-2×1; cover of the other sites: none; other atom's group: H; strain: that of growth on Si; at the two atoms of one dimer (Si–SiH₂CH₃ and Si–H))", "what_changes": "the crystal", "about": "These values are gathered from the members' own records, and the series may have further members that aren't given here. A pair of members is compared in the methods that have both. The methods disagree on it if two put it in opposite orders, each by more than any stated margin, and it's otherwise too close to tell if one is within that margin. Signs are counted likewise. A percentage is null where the mean size is within the margin. Agreement between methods doesn't show that they're right.", "quantities": [{"quantity": "the reaction energy, in eV", "methods_and_checks": ["Plane-wave PAW DFT on slabs in the DFT code, with no zero-point terms. A learned potential proposed the structures, r²SCAN+rVV10 converged them, and any other method is a single point on those. This sort of step missed our check against measurements. Against a barrier that we estimated from the measured lifetime of SiH₃ on Si(001) and an assumed prefactor, with zero-point terms added and the lowest of our mechanisms, r²SCAN+rVV10 was 0.34 eV too low (36% of its size). On the same structures the error was 0.34 eV (37%) in HSE06-D3(BJ), 0.53 eV (56%) in rev-vdW-DF2, 0.40 eV (43%) in RPBE. RPBE has no dispersion term, so can put a state that dispersion binds, as it does a large adsorbed molecule, far too high. The methods' agreement is therefore also counted without it."], "members": [{"member": "Si", "note": "Its own record lists a doubt.", "r²SCAN+rVV10": -0.84, "HSE06-D3(BJ)": -0.79, "rev-vdW-DF2": -0.72, "RPBE": -0.68}, {"member": "Si₀.₅Ge₀.₅", "note": "Its own record lists a doubt.", "r²SCAN+rVV10": -0.54, "HSE06-D3(BJ)": -0.39, "rev-vdW-DF2": -0.19, "RPBE": -0.21}], "agreement": {"margin": 0.03, "all methods but RPBE": {"on_each_member's_sign": {"agree": 2, "disagree": 0}, "on_each_pair's_order": {"agree": 1, "disagree": 0}}, "all methods": {"on_each_member's_sign": {"agree": 2, "disagree": 0}, "on_each_pair's_order": {"agree": 1, "disagree": 0}}, "HSE06-D3(BJ) against r²SCAN+rVV10": {"on_each_member's_sign": {"agree": 2, "disagree": 0}, "on_each_pair's_order": {"agree": 1, "disagree": 0}, "mean_difference": 0.1, "mean_absolute_difference_as_percent_of_the_mean_size": 14.5, "mean_absolute_difference_in_changes_between_members_as_percent_of_their_mean_size": 33.3}, "rev-vdW-DF2 against r²SCAN+rVV10": {"on_each_member's_sign": {"agree": 2, "disagree": 0}, "on_each_pair's_order": {"agree": 1, "disagree": 0}, "mean_difference": 0.235, "mean_absolute_difference_as_percent_of_the_mean_size": 34.1, "mean_absolute_difference_in_changes_between_members_as_percent_of_their_mean_size": 76.7}, "RPBE against r²SCAN+rVV10": {"on_each_member's_sign": {"agree": 2, "disagree": 0}, "on_each_pair's_order": {"agree": 1, "disagree": 0}, "mean_difference": 0.245, "mean_absolute_difference_as_percent_of_the_mean_size": 35.5, "mean_absolute_difference_in_changes_between_members_as_percent_of_their_mean_size": 56.7}}}]}